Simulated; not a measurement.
{"formula": "TiRhPt", "space_group": "P6_3/mmc", "property": "Bader charges", "method": {"name": "r²SCAN, with Bader's analysis of the density", "program": "our DFT code", "known_error": "In our tests on over 100 crystals, our DFT code's and VASP's mean charges of an element differed by 0.01 e in the median, and by about 0.3 e at most, in perchlorates, where our DFT code's match a calculation with all the electrons."}, "notes": ["A Bader charge is not an oxidation state: in a salt it's usually smaller, and in an alloy it also counts how the atoms share the space.", "Our own script averages the atoms' charges, and gives any maximum of the density on a bond between two like atoms of a non-metal or metalloid to those atoms.", "Electrons between the atoms, as in an electride, count as an atom's unless the density has a maximum there.", "The values leave out spin–orbit coupling."], "structure": {"cell": {"a": 4.337, "c": 5.427}, "sites": [["Ti", "2c", "1/3", "2/3", 0.25], ["Rh", "2d", "1/3", "2/3", 0.75], ["Pt", "2a", 0, 0, 0]], "relaxed_in": "r²SCAN", "starting_structure": "a calculated one from the Alexandria database"}, "values": {"mean_charges_e": {"Ti": 1.58, "Rh": -0.7, "Pt": -0.89}, "mean_basin_volumes_Å3": {"Ti": 8.9, "Rh": 16.7, "Pt": 18.6}}, "ground_state": {"method": "r²SCAN", "program": "our DFT code", "energy_above_hull_meV_per_atom": 45, "magnetic_order": "none"}, "run_times": {"this_property": ["Our DFT code, r²SCAN single point with Bader charges (6 atoms, 1,296 k-points): 14 s on 4 vCPUs (AMD EPYC)."]}}